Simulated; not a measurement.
{"formula": "Sr3TaN3", "space_group": "P6_3/m", "property": "relaxed structure and formation energy", "method": {"name": "r²SCAN", "program": "dft", "known_error": "On compounds other than oxides and halides in our tests, it missed measured formation enthalpies by 0.06 eV per atom and volumes by 1.6% on average. Its competing phases and elements may have used any of our builds. Put on one zero, their energies agreed within 0.13 meV per atom in nine of ten, but about one magnetic run in fifty ended in another state."}, "notes": ["A learned potential took the relaxation's first steps, and DFT finished it. No distortion of lower symmetry was looked for, except any that an order of spins or orbitals brings, so the crystal may be unstable against one.", "The values with spin–orbit coupling rest on a further run, with no atom moved. All the others leave it out.", "The hull is built from a list of measured and predicted phases of these elements, in the same method. Most of those were relaxed by a learned potential and then loosely by DFT, which in a few left the potential's cell as it was.", "In our tests the cohesive energies of 22 transition metals missed by 0.4 eV per atom on average, and a compound carries its elements' errors in proportion.", "The formation energy is relative to fcc Sr (ferromagnetic in r²SCAN, unlike the real metal; the moments lower that metal by about 8 meV per Sr atom), bcc Ta and N₂ molecules.", "Our list of phases has no other structure of this formula, so none was compared.", "The relaxed crystal is itself among the listed phases, one from the Materials Project.", "The gap in r²SCAN is typically 20 to 30% too narrow, by our tests."], "structure": {"cell": {"a": 7.901, "c": 5.482}, "sites": [["Sr", "6h", 0.357, 0.1147, 0.25], ["Ta", "2c", "1/3", "2/3", 0.25], ["N", "6h", 0.1328, 0.74, 0.25]], "relaxed_in": "r²SCAN", "before_relaxation": {"source": "a calculated one from the Alexandria database", "space_group": "P6_3/m", "cell": {"a": 7.963, "c": 5.508}, "sites": [["Sr", "6h", 0.3562, 0.1196, 0.25], ["Ta", "2c", "1/3", "2/3", 0.25], ["N", "6h", 0.1377, 0.7464, 0.25]]}}, "values": {"formation_energy_eV_per_atom": -1.071, "energy_above_hull_meV_per_atom": 92, "cohesive_energy_eV_per_atom": 5.03, "band_gap_eV": 1.2, "gap_is_direct": false, "least_direct_gap_eV": 1.24, "density_g_per_cm3": 5.44, "volume_Å3_per_atom": 21.17, "magnetic_order": "none", "formation_energy_with_spin_orbit_eV_per_atom": -1.07, "band_gap_with_spin_orbit_eV": 1.19, "least_direct_gap_with_spin_orbit_eV": 1.24, "dimensions_of_bonding": 3, "is_polar": false, "nearest_neighbours_Å": {"Ta–N": 1.94, "Sr–N": 2.58}, "neighbours": {"Sr": "5 N (4 at 2.58 to 2.75 and 1 at 3.41 Å)", "Ta": "3 N at 1.94 Å [TaN₃ trigonal plane]", "N": "1 Ta at 1.94 Å and 5 Sr (4 at 2.58 to 2.75 and 1 at 3.41 Å)"}, "shortest_distances_of_other_pairs_Å": {"Sr–Ta": 3.45, "Sr–Sr": 3.71}, "lowest_mixture_of_other_formulas": [{"formula": "Sr2TaN3", "space_group": "C2/c", "share_of_atoms": 0.857, "formation_energy_eV_per_atom": -1.357, "structure_is_from": "the Materials Project"}, {"formula": "Sr", "share_of_atoms": 0.143}], "energy_above_that_mixture_meV_per_atom": 92}, "notes_on_the_results": {"notes": ["Through its 5 N, Sr shares edges with 6 Sr and 1 Ta, and corners with 8 Sr (Sr–N–Sr 76 to 173°) and 3 Ta. Through its 3 N, Ta shares edges with 3 Sr, and corners with 9 Sr.", "No moments survive from a start with parallel spins.", "The band gap is indirect, from H to a point near k = (0, 0, 0.46). The least direct gap lies at a point near k = (0, 0, 0.47). Here k is in the reciprocal axes of the conventional cell."]}, "run_times": {"relaxation_and_ground_state": ["The learned potential PET-MAD, first guess at the structure, which DFT may not use (14 atoms): 12 s on 4 vCPUs (Intel Xeon).", "r²SCAN single point, 3 runs (14 atoms): from 10 s (175 k-points) to 17 s (45 k-points, spin-polarised) on 4 vCPUs, summing to 37 s.", "r²SCAN relaxation (14 atoms, 96 k-points, 7 steps): 10 s on 16 vCPUs (AMD EPYC).", "r²SCAN single point with band energies, 3 runs (14 atoms, 45 k-points): from 7 s (bands at 6 k-points) to 20 s (bands at 48 k-points) on 4 vCPUs (AMD EPYC), summing to 38 s.", "r²SCAN+SOC single point with band energies (14 atoms, 36 k-points, bands at 11 k-points): 9 s on 16 vCPUs (AMD EPYC).", "Together these used 11 vCPU-minutes."]}}